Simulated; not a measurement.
{"formula": "TlAuThTe3", "space_group": "Cmcm", "property": "refractive index and optical absorption", "method": {"name": "r²SCAN+rVV10 by independent particles, moved to HSE06's gap, without excitons, local fields, phonons or spin–orbit coupling", "program": "dft", "known_error": "In our tests on 54 crystals with direct gaps over 1.2 eV, it missed the refractive index measured below the gap by 3% on average, while Abbe numbers were about a quarter too high, and absorption near the edge was often only half the measured."}, "notes": ["If p, d or f levels of Tl, Au and Te form a band edge, spin–orbit coupling mixes them, which can brighten a weak or forbidden transition, though not one that parity forbids, and can shrink the spread between polarisations.", "The onsets share the error of HSE06's gap. In our tests on 56 compounds of Tl, Pb or Bi, HSE06 without spin–orbit coupling missed the measured gap by 0.5 eV on average, and was usually too wide.", "Coordinates of k are in the reciprocal axes of the conventional cell.", "The remaining notes are on the crystal's structure and ground state.", "The gap in r²SCAN+rVV10 is typically 20 to 30% too narrow, by our tests.", "With spin–orbit coupling a gap in r²SCAN+rVV10 is usually too narrow, so it needn't be nearer the real one than the gap without."], "caution": "Some of these results are doubtful; see the notes after them.", "values": {"refractive_index_at_long_wavelengths": 3.33, "electronic_permittivity": 11.1, "refractive_index_at_589_nm": 4.22, "refractive_index_at_589_nm_by_polarisation": {"along a": 4.4, "along b": 4.1, "along c": 4.15}, "birefringence_at_long_wavelengths": 0.155, "birefringence_at_589_nm": 0.305, "abbe_number": null, "onset_of_direct_absorption_at_1_per_μm_eV": 1.79, "onset_above_band_gap_eV": 0.25, "onset_of_direct_absorption_at_10_per_μm_eV": 2.25, "direct_absorption_at_589_nm_per_μm": 6.2, "efficiency_of_an_ideal_solar_cell_0.5_μm_thick_by_direct_absorption_percent": 24.7}, "structure": {"cell": {"a": 4.4, "b": 15.314, "c": 11.403}, "sites": [["Tl", "4c", 0, 0.2401, 0.25], ["Au", "4c", 0, 0.532, 0.25], ["Th", "4a", 0, 0, 0], ["Te", "4c", 0, 0.9169, 0.25], ["Te", "8f", 0, 0.3591, 0.556]], "relaxed_in": "r²SCAN+rVV10", "starting_structure": "a calculated one from the Open Quantum Materials Database"}, "ground_state": {"method": "r²SCAN+rVV10", "program": "dft", "energy_above_hull_meV_per_atom": 0, "magnetic_order": "none"}, "notes_on_the_results": {"notes": ["Every transition is moved up by 0.20 eV, which makes the least direct gap 1.54 eV, as in HSE06. That is also its band gap.", "The transition across r²SCAN+rVV10's least direct gap, at the zone-boundary point k = (0, 1, 0), is weak: its Kane energy 2|p|²/m is 0.17 eV, as a mean over polarisations (0.50 along a, 0.00 along b and 0.00 along c). The first transition at that point whose mean Kane energy is 1 eV or more lies 0.93 eV higher.", "Some polarisation reaches 1 per μm at 1.71 eV, and at 1.85 eV all of them do, a spread of 0.14 eV. By axis, it is first reached at 1.71 eV along a, 1.82 eV along b and 1.85 eV along c.", "Up to 9 eV, the mean ε₂, smoothed by 0.1 eV, has a peak of 19 at 3.1 eV.", "Light of 589 nm lies above the direct gap, so the index there is the real part of a complex one, which we haven't tested and which can change fast with the wavelength. The mean index rises by 0.5970 from 656 to 486 nm, for an Abbe number of 5.4, which doesn't count, since the crystal absorbs at or near those wavelengths.", "Sunlight (AM1.5G) offers 27.5 mA/cm² above the band gap of 1.54 eV, of which a film 500 nm thick on a mirror, with no reflection at its front, absorbs 21.7. With only the radiative loss of a perfect absorber with that gap, a film's efficiency would be 24.7%.", "Spin–orbit coupling, which is left out, narrows the least direct gap by 0.10 eV, and may move the onsets by as much."]}, "run_times": {"this_property": ["HSE06 single point with band energies (12 atoms, 48 k-points, bands at 1 k-point): 27 s on 32 vCPUs (Intel Xeon).", "r²SCAN+rVV10 single point with independent-particle optics (12 atoms, 81 k-points, 183 bands, k·p interpolation between the k-points): 1.8 min on 4 vCPUs (Intel Xeon).", "r²SCAN+rVV10 single point with independent-particle optics (12 atoms, 81 k-points, 1 k-point for the optics, 44 empty bands): 78 s on 4 vCPUs (Intel Xeon).", "Together these used 27 vCPU-minutes."]}}